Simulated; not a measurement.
{"formula": "Ca10Si3O12(SO4)3F2", "space_group": "P-6", "property": "electric field gradients and quadrupole couplings", "method": {"name": "r²SCAN", "program": "dft", "known_error": "In our tests on 74 crystals, 83 quadrupole couplings of various elements lay typically 10% from the measured ones, and within 25% four times in five, though small ones can be far off."}, "notes": ["The gradients are for atoms at rest. Vzz is the tensor's principal value of largest size. A coupling is the size of eQVzz/h, for the isotope's tabulated quadrupole moment Q (Stone, IAEA, INDC(NDS)-0833, 2021). A site's number counts its element's sites in the structure's order.", "The remaining notes are on the crystal's structure and ground state.", "The gap in r²SCAN is typically 20 to 30% too narrow, by our tests."], "values": {"sites": {"Ca1": {"Vzz_1e21_V_per_m2": -2.5, "asymmetry": 0.0, "isotope": "43Ca", "quadrupole_coupling_size_MHz": 2.47, "highest_NQR_line_MHz": 0.528}, "Ca2": {"Vzz_1e21_V_per_m2": -0.87, "asymmetry": 0.0, "isotope": "43Ca", "quadrupole_coupling_size_MHz": 0.862, "highest_NQR_line_MHz": 0.185}, "Ca3": {"Vzz_1e21_V_per_m2": 1.72, "asymmetry": 0.55, "isotope": "43Ca", "quadrupole_coupling_size_MHz": 1.7, "highest_NQR_line_MHz": 0.352}, "Ca4": {"Vzz_1e21_V_per_m2": -6.05, "asymmetry": 0.66, "isotope": "43Ca", "quadrupole_coupling_size_MHz": 5.97, "highest_NQR_line_MHz": 1.22}, "Si": {"Vzz_1e21_V_per_m2": -0.6, "asymmetry": 0.72}, "S": {"Vzz_1e21_V_per_m2": 0.61, "asymmetry": 0.28, "isotope": "33S", "quadrupole_coupling_size_MHz": 1.03, "highest_NQR_line_MHz": 0.522}, "O1": {"Vzz_1e21_V_per_m2": 3.92, "asymmetry": 0.34, "Vzz_axis": "at right angles to c (towards a neighbouring Si)", "isotope": "17O", "quadrupole_coupling_size_MHz": 2.43, "highest_NQR_line_MHz": 0.713}, "O2": {"Vzz_1e21_V_per_m2": 3.45, "asymmetry": 0.25, "Vzz_axis": "at right angles to c (towards a neighbouring Si)", "isotope": "17O", "quadrupole_coupling_size_MHz": 2.13, "highest_NQR_line_MHz": 0.632}, "O3": {"Vzz_1e21_V_per_m2": 13.1, "asymmetry": 0.01, "Vzz_axis": "at right angles to c (towards a neighbouring S)", "isotope": "17O", "quadrupole_coupling_size_MHz": 8.14, "highest_NQR_line_MHz": 2.44}, "O4": {"Vzz_1e21_V_per_m2": 13.2, "asymmetry": 0.06, "Vzz_axis": "at right angles to c (towards a neighbouring S)", "isotope": "17O", "quadrupole_coupling_size_MHz": 8.17, "highest_NQR_line_MHz": 2.45}, "O5": {"Vzz_1e21_V_per_m2": 3.72, "asymmetry": 0.47, "Vzz_axis": "towards a neighbouring Si", "isotope": "17O", "quadrupole_coupling_size_MHz": 2.3, "highest_NQR_line_MHz": 0.664}, "O6": {"Vzz_1e21_V_per_m2": 12.9, "asymmetry": 0.09, "Vzz_axis": "towards a neighbouring S", "isotope": "17O", "quadrupole_coupling_size_MHz": 8.01, "highest_NQR_line_MHz": 2.4}, "F1": {"Vzz_1e21_V_per_m2": -1.48, "asymmetry": 0.0}, "F2": {"Vzz_1e21_V_per_m2": -2.57, "asymmetry": 0.0}}}, "structure": {"cell": {"a": 9.408, "c": 6.916}, "sites": [["Ca", "2g", 0, 0, 0.2243], ["Ca", "2h", "1/3", "2/3", 0.227], ["Ca", "3j", 0.4224, 0.0857, 0], ["Ca", "3k", 0.4308, 0.3462, 0.5], ["Si", "3j", 0.056, 0.6959, 0], ["S", "3k", 0.0433, 0.3003, 0.5], ["O", "3j", 0.1928, 0.1606, 0], ["O", "3j", 0.197, 0.453, 0], ["O", "3k", 0.074, 0.8677, 0.5], ["O", "3k", 0.1623, 0.4779, 0.5], ["O", "6l", 0.0014, 0.5788, 0.1922], ["O", "6l", 0.3153, 0.0644, 0.3288], ["F", "1e", "2/3", "1/3", 0], ["F", "1f", "2/3", "1/3", 0.5]], "relaxed_in": "r²SCAN", "starting_structure": "a calculated one from the Materials Project"}, "ground_state": {"method": "r²SCAN", "program": "dft", "energy_above_hull_meV_per_atom": 11, "magnetic_order": "none"}, "notes_on_the_results": {"notes": ["By Löwdin's projections, O3's p orbital along the axis of Vzz holds 1.45 electrons, and the two across it 1.78 each on average; O4's p orbital along the axis of Vzz holds 1.45 electrons, and the two across it 1.77 each on average; O6's p orbital along the axis of Vzz holds 1.44 electrons, and the two across it 1.77 each on average. These counts move charge from anions to cations, so they compare only between sites with like neighbours, and to about 0.03 electron. In our tests such counts followed large changes of a gradient, but not always those of about 10%."]}, "run_times": {"this_property": ["r²SCAN single point with electric field gradients (42 atoms, 96 k-points): 17 s on 16 vCPUs (AMD EPYC).", "r²SCAN single point (42 atoms, 96 k-points): 25 s on 16 vCPUs (AMD EPYC).", "Together these used 11 vCPU-minutes."]}}